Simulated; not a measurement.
{"formula": "ZrCoAl5", "space_group": "P4/mmm", "property": "optical response and colour of a metal", "method": {"name": "r²SCAN", "program": "dft", "known_error": "In our tests on 21 metals, its reflectance near 633 nm missed the measured one by 4 percentage points in the median, but by 19 to 28 in copper, TiN and AuAl₂, and in an earlier test by 38 in VN."}, "notes": ["The spectrum is that of independent particles, without local fields or spin–orbit coupling. The free electrons' damping isn't calculated, but taken as 0.1 eV. The transitions between bands are smeared by 0.1 eV, and their lifetimes, which would smooth peaks and dips, are left out.", "A reflectance is a flat surface's at normal incidence, and the colour is that of its mirror reflection in daylight. They and ε are means over polarisations. The film is free-standing and has that mean ε, and the sunlight is AM1.5G. The sphere is far smaller than the wavelength, and a value for a range is a mean over photon energy. The dip is the lowest clear local minimum from 390 to 750 nm, and its place is only rough.", "The lowest plasmon is taken as the first energy at which ε₁ rises through zero with an ε₂ under 2, or under 5 if that zero is sharp. The strongest peak of energy loss can lie far higher. Over 8 eV ε₁ often grazes zero, so the plasmon can be many eV wide, and another zero could have counted. Its energy hasn't been tested against measurement."], "values": {"unscreened_plasma_energy_of_free_electrons_eV": 4.82, "least_unscreened_plasma_energy_over_polarisations_eV": 3.6, "polarisation_of_plasmon_and_onset": "across c", "lowest_plasmon_eV": 16.69, "interband_onset_eV": null, "reflectance_percent": {"450 nm": 48, "550 nm": 45, "633 nm": 48, "650 nm": 49}, "permittivity_at_633_nm": {"ε1": 3.2, "ε2": 17}, "dip_in_reflectance": {"wavelength_nm": 520, "reflectance_percent": 44}, "interband_ε2": {"0.5 eV": 19, "0.75 eV": 24, "1 eV": 16, "1.25 eV": 16, "1.5 eV": 19, "2 eV": 16, "3 eV": 18, "5 eV": 13}, "colour_CIELAB": {"L*": 73, "a*": 3, "b*": -3, "C*": 5}, "sunlight_absorbed_by_an_opaque_piece_percent": 47, "daylight_through_a_10_nm_film_percent": 28, "width_of_hyperbolic_range_eV": 0.0, "absorption_of_a_small_sphere_in_water_um2_per_um3": {"400 to 700 nm": 12, "700 to 1350 nm": 6.3}, "mean_interband_ε2_from_800_to_2500_nm": 19}, "structure": {"cell": {"a": 4.091, "c": 6.668}, "sites": [["Zr", "1a", 0, 0, 0], ["Co", "1b", 0, 0, 0.5], ["Al", "1c", 0.5, 0.5, 0], ["Al", "4i", 0, 0.5, 0.3066]], "relaxed_in": "r²SCAN", "starting_structure": "a calculated one from the Open Quantum Materials Database"}, "ground_state": {"method": "r²SCAN", "program": "dft", "energy_above_hull_meV_per_atom": 0, "magnetic_order": "none"}, "notes_on_the_results": {"notes": ["The free electrons' plasma energy is 4.82 eV (5.3 across c and 3.6 along c). The plasmon is given for light polarised across c, where the crystal conducts best. That polarisation's ε₁ first rises through zero at 1.20 eV, but with an ε₂ of 15 that is too damped to count as a plasmon. The lowest zero that is sharp, or has little loss, is the plasmon at 16.69 eV.", "Up to 8 eV, the mean ε₂ of the transitions between bands has local peaks of 25 at 0.8 eV, 21 at 1.7 eV and 19 at 2.9 eV. For light polarised across c, the ε₂ of the transitions between bands is already over 1 at 0.3 eV, the lowest energy that is looked at, so no onset is given. A clear window, in which it stays under 1 just above the plasmon, is looked for only where the plasmon lies under 5 eV.", "At 633 nm, depending on the polarisation, it reflects 46% across c and 52% along c, a contrast of 7 points by the unrounded values.", "Between 0.5 and 5 eV, a small sphere of it in water absorbs with its most prominent peak at 1.15 eV, where its cross-section for each volume is 7.2 μm² per μm³ and ε is −3.5 + 14i for the polarisation that absorbs most. By 5 eV that cross-section has risen further, to 40. The sphere's plasmon needs ε₁ near −3.5 and a small ε₂.", "From 3.03 eV to 4.04 eV, ε₁ is negative for one polarisation and positive for another, and that is the widest of several such stretches. But to count as hyperbolic it has to be larger in size than ε₂ in both, and no such range is 0.05 eV wide. Within that stretch it comes nearest at 3.56 eV, where ε is 3.7 + 14i across c and −2.4 + 14i along c."]}, "run_times": {"this_property": ["r²SCAN single point with independent-particle optics (7 atoms, 512 k-points, 45 empty bands, k·p interpolation between the k-points): 1.7 min on 4 vCPUs (AMD EPYC)."]}}